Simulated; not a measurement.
{"formula": "Sc3CuO", "space_group": "P4/mbm", "property": "surface energy and work function", "of": {"face": "(1 0 1)", "termination": "Sc, with ScCuO at 0.70 Å beneath it as cut"}, "method": {"name": "r²SCAN on a slab", "program": "dft", "known_error": "In our r²SCAN tests, work functions were 0.2 eV too low on average and up to 0.7 (37 faces of 16 crystals), and five elements' mean surface energies within 21% of measurement; compounds' are untested."}, "notes": ["The surface stress is rough: in our test on one face of a metal, it went from 0.8 to 1.9 N/m with the mesh and the thickness.", "The slab is bare and stoichiometric. A learned potential (PET-OMat) chose its cut and starting positions, from which r²SCAN relaxed it. A reconstruction may have been missed, and no other thickness was tried.", "The remaining notes are on the crystal's structure and ground state.", "r²SCAN binds monovalent Cu in oxides too weakly against divalent Cu and the metal, by about 0.1 eV for each Cu atom in our test against measurement. So it makes Cu₂O unstable against CuO and Cu, though the real one is stable."], "caution": "The crystal's structure or ground state is in some doubt; see the notes after the results.", "values": {"surface_energy_J_per_m2": 1.5, "work_function_eV": 3.26, "tensile_surface_stress_averaged_over_directions_N_per_m": 2.0, "outer_atoms_move_out_from_slab_middle_A": {"Sc": 0.05}}, "structure": {"cell": {"a": 6.039, "c": 4.4}, "sites": [["Sc", "2a", 0, 0, 0], ["Sc", "4h", 0.1982, 0.6982, 0.5], ["Cu", "2d", 0, 0.5, 0], ["O", "2b", 0, 0, 0.5]], "relaxed_in": "r²SCAN", "starting_structure": "a calculated one from the Alexandria database", "slab": {"atoms": 30, "thickness_A": 10.7, "surface_cell": {"a": 6.04, "b": 7.47, "gamma": 90.0}}}, "ground_state": {"method": "r²SCAN", "program": "dft", "energy_above_hull_meV_per_atom": 77, "magnetic_order": "none"}, "notes_on_the_results": {"notes": ["The cut breaks 26.6 Sc–Sc (3.08 to 3.10 Å), 22.2 Sc–Cu (2.78 to 3.39 Å) and 8.9 Sc–O (2.18 to 2.20 Å) bonds per nm², for the two new faces together.", "The remaining notes are on the crystal's structure and ground state.", "The crystal lies 77 meV per atom above another structure of this formula, one from our own calculations in space group R-3c."]}, "run_times": {"this_property": ["The learned potential PET-OMat, first guess at the structure, which DFT may not use (10 atoms): 7 s on 4 vCPUs (AMD EPYC).", "The learned potential PET-OMat, screening and relaxations of candidate slabs, 3 runs (at most 112 atoms): from 71 s (1 face) to 4.2 min (12 faces) on 16 vCPUs, summing to 8.1 min.", "r²SCAN relaxation in a fixed cell, 3 runs (30 atoms, cell with vacuum): from 52 s (54 k-points, 5 steps) to 73 s (45 k-points, 5 steps) on 16 vCPUs (Intel Xeon), summing to 3.3 min.", "r²SCAN single point, 6 runs: from 13 s (10 atoms, 1,456 k-points) to 83 s (30 atoms, 72 k-points, cell with vacuum) on 16 vCPUs, summing to 4.0 min.", "Together these used 4.1 vCPU-hours.", "These runs were for 3 cuts of its faces together."]}}